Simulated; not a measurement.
{"formula": "Hf3Zr5N8", "space_group": "R-3m", "property": "surface energy and work function", "of": {"face": "(1 0 -1 1)", "terminations": ["half a plane of Hf2Zr2, with 4 N at 1.30 Å beneath it as cut", "half a plane of Hf2Zr2, with 4 N at 1.30 Å beneath it as cut"]}, "method": {"name": "r²SCAN on a slab", "program": "dft", "known_error": "In our r²SCAN tests, work functions were 0.2 eV too low on average and up to 0.7 (37 faces of 16 crystals), and five elements' mean surface energies within 21% of measurement; compounds' are untested."}, "notes": ["The surface stress is rough: in our test on one face of a metal, it went from 0.8 to 1.9 N/m with the mesh and the thickness.", "The cut leaves half of one plane on each side, and a face that ends in a whole plane can have very different values.", "The cut breaks 24.9 Hf–Zr (3.22 to 3.23 Å), 19.4 Zr–Zr (3.22 to 3.23 Å), 16.6 Hf–N (2.25 Å), 16.6 Zr–N (2.28 to 2.32 Å) and 11.1 Hf–Hf (3.22 Å) bonds per nm², for the two new faces together.", "The slab's two sides end in the same planes, but their atoms may lie differently, so its energy and stress are their means, and any pair of numbers has one for each.", "The slab is bare and stoichiometric. A learned potential (PET-OMat) chose its cut and starting positions, from which r²SCAN relaxed it, with its middle held. A reconstruction may have been missed, and no other thickness was tried.", "The values leave out spin–orbit coupling."], "values": {"mean_surface_energy_J_per_m2": 2.94, "work_function_eV": [4.04, 4.05], "mean_tensile_surface_stress_averaged_over_directions_N_per_m": 0.8, "outer_atoms_move_out_from_slab_middle_A": [{"Zr": -0.25, "Hf": -0.23}, {"Zr": -0.22, "Hf": -0.23}]}, "structure": {"cell": {"a": 6.449, "c": 15.844}, "sites": [["Hf", "9d", 0.5, 0, 0.5], ["Zr", "3a", 0, 0, 0], ["Zr", "3b", 0, 0, 0.5], ["Zr", "9e", 0.5, 0, 0], ["N", "6c", 0, 0, 0.2462], ["N", "18h", 0.1641, 0.8359, 0.0859]], "relaxed_in": "r²SCAN", "starting_structure": "a calculated one from the Alexandria database", "slab": {"atoms": 32, "thickness_A": 10.5, "surface_cell": {"a": 6.45, "b": 6.46, "gamma": 119.9}}}, "ground_state": {"method": "r²SCAN", "program": "dft", "energy_above_hull_meV_per_atom": 41, "magnetic_order": "none"}, "run_times": {"this_property": ["The learned potential PET-OMat, first guess at the structure, which DFT may not use (16 atoms): 7 s on 4 vCPUs (AMD EPYC).", "The learned potential PET-OMat, screening and relaxations of candidate slabs, 3 runs (at most 112 atoms): from 38 s (1 face) to 77 s (13 faces) on 16 vCPUs (AMD EPYC), summing to 2.6 min.", "r²SCAN relaxation in a fixed cell (48 atoms, 36 k-points, cell with vacuum, 5 steps): 6 s on one H100 GPU.", "r²SCAN single point (48 atoms, 81 k-points, cell with vacuum): 5 s on one H100 GPU.", "r²SCAN single point (16 atoms, 1,215 k-points): 3.8 min on 4 vCPUs (Intel Xeon Platinum 8488C).", "r²SCAN relaxation in a fixed cell, 2 runs (32 atoms, 36 k-points, cell with vacuum, 5 steps): 38 to 58 s each on 16 vCPUs (AMD EPYC).", "r²SCAN single point, 4 runs: from 19 s (16 atoms, 1,053 k-points) to 67 s (32 atoms, 81 k-points, cell with vacuum) on 16 vCPUs (AMD EPYC), summing to 2.6 min.", "Together these used 2.1 vCPU-hours and 11 s of an H100.", "These runs were for 3 cuts of its faces together."]}}